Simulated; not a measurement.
{"material": "amorphous SiO₂/largely crystalline HfO₂ with an oxide layer of 50% Li and 50% Ti", "family": "dipole layers between amorphous silica and largely crystalline hafnia", "design": {"dopant": "Li", "codopant": "Ti", "share": 50}, "added_cations_1e14_per_cm2": {"Li": 3.63, "Ti": 3.63}, "method": "Learned potentials made this structure. NEP89 quenched the two films, and PET-MAD relaxed them, and then, with every mass set to 25 u, melted the middle of the stack at 5000 K, held it at 3200 K for 4.5 ps, cooled it to 1400 K in 9 ps and then to 100 K, and relaxed it. r²SCAN at 500 eV (PAW, Γ point, dipole correction) then relaxed it for up to 12 steps, towards 0.12 eV/Å. Atoms tagged 0 stayed where the potentials put them, and those tagged 2 moved as one body. The undoped stacks' and crystalline oxides' values were calculated beforehand in the DFT code, with the same PAW files. A threshold shift is the vacuum step of a blank, which is the same stack with a layer of HfO₂, less this stack's.", "check_against_measurements": "This method missed its check: for six elements, differences between mean shifts were 0.32 V off, where 0.25 was allowed and predicting no change gives 0.44. That supports a large change's direction, and not its size. The other quantities are unchecked. No measured shift was compared for Li. Measured with Ti alone, in other stacks: about +0.25 V for 1 nm of its oxide (Maeng et al., Applied Physics Letters 96, 082905, 2010).", "limits": "There is no silicon channel, gate metal or fixed charge, and the layer was put at the interface by hand. The potentials have no explicit long-range electrostatics. PET-MAD's energies favour large dipoles more than r²SCAN's do, so it probably exaggerates differences between layers. The slab's free faces can set its gap. The melt's height is fixed by an assumed volume for each oxide, which the added thickness mostly repeats.", "note": "This is one small glass. Its step scatters from glass to glass by 0.6 to 1.2 V, depending on the layer, so only the mean of many is a prediction. A state's shares are as the DFT code divides it among the atoms, and another division would give other shares.", "zero_of_the_shifts": "The blank only adds HfO₂ to HfO₂, which should shift nothing, yet its vacuum step lies 0.26 ± 0.05 V from that of the stack with no layer, for an unknown cause. So the zero of these shifts is unsure by about that much, and those from the blank were mostly more negative than the measured ones.", "threshold_shift_of_all_cells_V": {"mean": -0.652, "standard_error": 0.075, "cells": 128, "mean_from_the_stack_with_no_layer": -0.387}, "r2SCAN": {"vacuum_step_hafnia_less_silica_eV": -0.71, "slab_gap_eV": 3.008, "highest_filled_state_shares": {"O": 0.95, "Si": 0.0, "Hf": 0.04, "Li": 0.0, "Ti": 0.0}, "lowest_empty_state_shares": {"O": 0.2, "Si": 0.01, "Hf": 0.01, "Li": 0.0, "Ti": 0.77}, "threshold_shift_V": -0.718, "largest_force_left_eV_per_angstrom": 0.11, "dopants": {"Li": {"effective_coordination_number": 3.23, "oxygen_bond_angstrom": 1.958, "share_of_its_oxygens_on_Si": 0.29, "share_of_its_oxygens_on_Hf": 0.71}, "Ti": {"effective_coordination_number": 3.88, "oxygen_bond_angstrom": 1.841, "share_of_its_oxygens_on_Si": 0.35, "share_of_its_oxygens_on_Hf": 0.65}}, "Si_O_Si_bridges": 43, "oxygens_on_one_Si": 10, "O_O_bonds": 0}, "structure_from_the_learned_potentials": {"cell_angstrom": [10.5, 10.5, 28.0], "elements": "O Si Si Si O O O Si O O O Si Si O Si O Si Si Si O Si O O Si O O O Si Si O O O O O Si O O Si O O Si O O O O Si O O Si O O O O Si O Si O O O Si Si O O Si O O O O O O O O O O O O O O O Hf O O O Hf O O O Hf O O Hf O Hf O O O O Hf O O O Hf O O Hf O O Hf Hf Hf O O O Hf O Hf O O O O O Hf Hf Hf Hf O O O Hf Hf O O Hf O O O Hf Hf Hf O Hf O O O O Li O O O Li O Ti Li Ti O O O O Ti Ti O Li", "tags": "001111000001101110010001101001100011101001111100110101001111100011011110122121111112121212212111211222211221211221212212121221111222122211212221111111111111111111", "positions_angstrom": [[3.377, 3.662, 5.904], [4.443, 4.417, 6.888], [7.229, 6.652, 9.033], [3.93, 0.979, 12.205], [7.298, 8.711, 14.245], [1.548, 6.411, 11.838], [4.053, 10.207, 8.353], [3.452, 9.07, 7.35], [10.32, 10.194, 5.718], [0.429, 7.787, 7.001], [9.6, 4.135, 7.216], [3.61, 8.736, 11.816], [4.946, 10.17, 9.707], [0.727, 4.237, 5.261], [4.546, 2.504, 14.774], [4.524, 0.923, 10.688], [9.418, 4.922, 13.859], [1.226, 7.245, 8.35], [0.24, 4.218, 8.334], [3.119, 4.851, 13.288], [5.361, 7.169, 6.833], [0.87, 9.965, 8.173], [9.397, 2.346, 5.227], [0.872, 7.801, 11.349], [0.863, 1.318, 9.903], [4.699, 8.564, 6.446], [8.007, 3.354, 11.175], [9.644, 3.925, 5.629], [10.428, 0.563, 8.848], [2.035, 8.94, 11.549], [9.138, 10.416, 9.558], [4.219, 6.012, 6.766], [7.773, 5.666, 7.86], [6.551, 6.678, 5.841], [1.519, 2.207, 11.055], [5.414, 3.607, 10.666], [10.124, 3.931, 9.766], [0.819, 9.331, 6.673], [4.592, 2.011, 13.223], [2.749, 7.837, 8.188], [1.814, 3.294, 6.107], [8.137, 7.941, 9.437], [2.302, 1.289, 12.163], [4.824, 1.242, 15.825], [6.511, 4.915, 12.773], [3.083, 5.936, 12.133], [6.019, 4.172, 6.496], [0.948, 5.666, 8.446], [7.914, 9.454, 10.01], [6.537, 10.134, 9.446], [9.992, 1.498, 7.595], [9.531, 0.44, 13.291], [1.41, 1.772, 5.697], [3.983, 4.047, 10.026], [2.364, 9.515, 6.222], [7.235, 5.285, 6.351], [9.708, 8.817, 15.069], [2.664, 3.175, 10.468], [0.564, 7.766, 9.767], [9.573, 3.795, 11.268], [6.707, 4.408, 11.274], [4.112, 3.984, 8.413], [5.928, 7.349, 8.36], [10.37, 1.303, 6.013], [6.985, 5.717, 10.322], [0.236, 2.801, 11.902], [1.483, 3.366, 7.705], [7.863, 9.382, 11.627], [4.519, 8.814, 10.492], [9.564, 5.09, 12.233], [3.68, 5.504, 10.674], [8.346, 4.826, 5.234], [5.426, 6.39, 14.813], [3.472, 5.064, 20.955], [10.471, 10.313, 20.952], [9.026, 3.859, 18.182], [6.971, 7.591, 20.765], [3.107, 0.7, 17.979], [3.763, 3.171, 17.95], [2.228, 5.004, 15.139], [3.439, 5.922, 16.669], [1.622, 9.186, 19.322], [4.555, 9.0, 15.202], [10.472, 3.59, 22.341], [0.251, 1.379, 17.685], [8.72, 2.296, 22.712], [8.644, 6.357, 19.15], [1.721, 0.927, 21.235], [1.448, 8.726, 16.869], [5.221, 7.549, 22.721], [3.472, 3.588, 22.338], [8.489, 0.678, 19.163], [5.223, 0.926, 21.235], [8.583, 3.543, 14.171], [0.359, 4.884, 14.523], [9.042, 1.23, 15.862], [3.47, 2.337, 20.752], [8.641, 2.029, 17.731], [5.345, 0.158, 19.152], [1.725, 4.736, 22.772], [3.471, 10.31, 20.949], [8.722, 6.182, 21.252], [1.721, 2.296, 22.706], [5.644, 3.607, 15.123], [2.008, 2.118, 16.906], [8.722, 9.993, 22.769], [10.472, 5.066, 20.96], [7.26, 9.662, 18.672], [10.471, 8.846, 22.348], [0.108, 10.155, 16.394], [3.938, 7.318, 12.514], [5.222, 2.295, 22.707], [10.464, 2.341, 20.754], [7.299, 4.993, 18.466], [5.222, 4.735, 22.771], [0.284, 7.713, 18.619], [10.463, 7.593, 20.766], [8.719, 7.55, 22.727], [4.072, 9.964, 12.776], [6.97, 2.339, 20.752], [5.263, 5.567, 19.035], [8.721, 0.929, 21.238], [6.232, 9.936, 15.492], [5.224, 6.178, 21.249], [6.973, 3.588, 22.34], [4.025, 8.352, 17.988], [6.676, 2.982, 17.993], [1.693, 6.161, 19.067], [8.513, 7.377, 16.205], [3.472, 8.844, 22.344], [6.974, 5.064, 20.957], [1.723, 9.991, 22.766], [3.216, 7.909, 16.147], [5.22, 9.991, 22.767], [1.719, 7.55, 22.719], [8.723, 4.737, 22.773], [5.143, 1.694, 17.804], [3.399, 5.087, 18.443], [6.972, 8.844, 22.347], [1.531, 4.071, 16.992], [1.722, 6.179, 21.249], [6.972, 10.311, 20.952], [3.469, 7.589, 20.764], [9.302, 9.018, 17.879], [7.318, 5.691, 16.626], [0.027, 4.885, 17.796], [10.188, 8.155, 12.409], [8.519, 6.156, 14.442], [6.937, 8.55, 16.972], [0.435, 7.471, 14.244], [3.04, 2.99, 15.184], [8.477, 1.674, 14.201], [1.025, 0.916, 13.596], [3.3, 9.604, 18.978], [2.118, 6.999, 14.758], [10.161, 6.641, 16.987], [6.898, 0.523, 17.193], [1.416, 0.781, 15.423], [6.55, 5.175, 14.665], [8.804, 9.212, 13.193], [6.924, 0.887, 14.184], [5.48, 7.799, 13.711]]}, "structure_after_r2SCAN": {"cell_angstrom": [10.5, 10.5, 28.0], "elements": "O Si Si Si O O O Si O O O Si Si O Si O Si Si Si O Si O O Si O O O Si Si O O O O O Si O O Si O O Si O O O O Si O O Si O O O O Si O Si O O O Si Si O O Si O O O O O O O O O O O O O O O Hf O O O Hf O O O Hf O O Hf O Hf O O O O Hf O O O Hf O O Hf O O Hf Hf Hf O O O Hf O Hf O O O O O Hf Hf Hf Hf O O O Hf Hf O O Hf O O O Hf Hf Hf O Hf O O O O Li O O O Li O Ti Li Ti O O O O Ti Ti O Li", "tags": "001111000001101110010001101001100011101001111100110101001111100011011110122121111112121212212111211222211221211221212212121221111222122211212221111111111111111111", "positions_angstrom": [[3.377, 3.662, 5.904], [4.443, 4.417, 6.888], [7.222, 6.639, 9.039], [4.023, 0.949, 12.18], [7.412, 8.425, 14.13], [1.596, 6.342, 11.845], [4.053, 10.207, 8.353], [3.452, 9.07, 7.35], [10.32, 10.194, 5.718], [0.429, 7.787, 7.001], [9.6, 4.135, 7.216], [3.62, 8.686, 11.847], [4.952, 10.123, 9.697], [0.727, 4.237, 5.261], [4.797, 2.344, 14.715], [4.575, 0.893, 10.657], [9.501, 4.784, 13.766], [1.226, 7.245, 8.35], [0.24, 4.218, 8.334], [3.217, 4.682, 13.172], [5.361, 7.169, 6.833], [0.87, 9.965, 8.173], [9.397, 2.346, 5.227], [0.894, 7.716, 11.362], [0.888, 1.267, 9.923], [4.699, 8.564, 6.446], [7.978, 3.324, 11.131], [9.644, 3.925, 5.629], [10.428, 0.563, 8.848], [2.019, 8.88, 11.677], [9.128, 10.409, 9.524], [4.219, 6.012, 6.766], [7.773, 5.666, 7.86], [6.551, 6.678, 5.841], [1.545, 2.181, 11.066], [5.396, 3.601, 10.7], [10.099, 3.879, 9.732], [0.819, 9.331, 6.673], [4.857, 1.899, 13.151], [2.749, 7.837, 8.188], [1.814, 3.294, 6.107], [8.159, 7.91, 9.426], [2.402, 1.311, 12.165], [5.162, 1.089, 15.73], [6.551, 4.916, 12.799], [3.133, 5.867, 12.12], [6.019, 4.172, 6.496], [0.948, 5.666, 8.446], [7.932, 9.424, 9.994], [6.538, 10.059, 9.429], [9.992, 1.498, 7.595], [9.877, 0.18, 13.206], [1.41, 1.772, 5.697], [3.98, 4.039, 10.023], [2.364, 9.515, 6.222], [7.235, 5.285, 6.351], [9.866, 8.532, 15.049], [2.652, 3.169, 10.436], [0.609, 7.761, 9.78], [9.552, 3.736, 11.228], [6.706, 4.393, 11.286], [4.112, 3.984, 8.413], [5.928, 7.349, 8.36], [10.37, 1.303, 6.013], [6.959, 5.704, 10.325], [0.231, 2.76, 11.868], [1.483, 3.366, 7.705], [7.905, 9.365, 11.603], [4.47, 8.787, 10.485], [9.549, 5.055, 12.146], [3.69, 5.513, 10.622], [8.346, 4.826, 5.234], [5.403, 6.32, 14.952], [3.803, 4.653, 20.876], [10.802, 9.902, 20.873], [9.272, 3.507, 18.086], [7.302, 7.18, 20.686], [3.398, 0.37, 17.878], [3.914, 2.88, 17.866], [2.326, 4.717, 15.055], [3.562, 5.483, 16.625], [1.939, 8.808, 19.265], [4.792, 8.867, 15.13], [10.803, 3.179, 22.262], [0.524, 0.961, 17.6], [9.051, 1.885, 22.633], [8.985, 5.98, 19.056], [2.052, 0.516, 21.155], [1.783, 8.352, 16.806], [5.552, 7.138, 22.641], [3.803, 3.178, 22.258], [8.814, 0.32, 19.079], [5.554, 0.515, 21.156], [8.83, 3.318, 14.022], [0.479, 4.931, 14.324], [9.356, 1.027, 15.756], [3.801, 1.927, 20.672], [8.933, 1.678, 17.641], [5.646, -0.164, 19.051], [2.056, 4.326, 22.692], [3.802, 9.9, 20.87], [9.052, 5.771, 21.173], [2.052, 1.885, 22.626], [5.849, 3.497, 15.075], [2.213, 1.775, 16.748], [9.053, 9.582, 22.689], [10.803, 4.655, 20.88], [7.531, 9.383, 18.593], [10.801, 8.435, 22.268], [0.443, 9.744, 16.345], [3.992, 7.255, 12.505], [5.552, 1.884, 22.628], [10.795, 1.93, 20.674], [7.583, 4.656, 18.41], [5.553, 4.324, 22.691], [0.606, 7.326, 18.55], [10.793, 7.182, 20.687], [9.05, 7.139, 22.648], [4.079, 9.934, 12.773], [7.301, 1.928, 20.673], [5.585, 5.268, 18.983], [9.052, 0.518, 21.158], [6.506, 9.703, 15.411], [5.555, 5.767, 21.169], [7.304, 3.177, 22.261], [4.324, 7.971, 17.898], [6.882, 2.705, 17.965], [1.99, 5.755, 18.992], [8.795, 7.101, 16.24], [3.802, 8.434, 22.265], [7.304, 4.654, 20.878], [2.054, 9.58, 22.686], [3.654, 7.488, 16.012], [5.551, 9.58, 22.687], [2.05, 7.139, 22.64], [9.054, 4.326, 22.693], [5.38, 1.423, 17.747], [3.748, 4.783, 18.436], [7.303, 8.433, 22.267], [1.481, 3.603, 16.638], [2.053, 5.768, 21.17], [7.303, 9.9, 20.873], [3.8, 7.178, 20.684], [9.59, 8.617, 17.826], [7.475, 5.457, 16.607], [0.251, 4.529, 17.681], [10.154, 7.965, 12.359], [8.564, 5.934, 14.442], [7.196, 8.307, 16.887], [0.618, 7.058, 14.213], [3.274, 2.753, 15.082], [8.854, 1.44, 14.092], [1.352, 0.245, 13.445], [3.588, 9.262, 18.847], [2.373, 6.735, 14.719], [10.457, 6.289, 16.895], [7.193, 0.277, 17.121], [1.69, 0.393, 15.313], [6.613, 5.127, 14.707], [8.864, 9.081, 13.145], [7.335, 0.552, 14.054], [5.642, 7.608, 13.619]]}, "run_times": ["melt and quench of 2 cells with the learned potential PET-MAD, 64 runs (162 atoms): 2,114 to 5,623 s each on 4 vCPUs (AMD EPYC, Intel Xeon).", "r²SCAN relaxation, 128 runs (162 atoms): 72 to 1,006 s each on 16 vCPUs (AMD EPYC, Intel Xeon).", "HSE06 single point, 4 runs (162 atoms): 407 to 1,090 s each on 16 vCPUs (AMD EPYC, Intel Xeon)."]}